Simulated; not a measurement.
{"formula": "C16H14N4O5", "space_group": "P-1", "property": "Bader charges", "method": {"name": "r²SCAN+rVV10, with Bader's analysis of the density", "program": "our DFT code", "known_error": "In our tests on over 100 crystals, our DFT code's and VASP's mean charges of an element differed by 0.01 e in the median, and by about 0.3 e at most, in perchlorates, where our DFT code's match a calculation with all the electrons."}, "notes": ["Sites are numbered by element in the order of the structure's list, and are given only where an element's atoms differ by 0.05 e or more.", "A Bader charge is not an oxidation state: in a salt it's usually smaller, and in an alloy it also counts how the atoms share the space.", "Our own script averages the atoms' charges, and gives any maximum of the density on a bond between two like atoms of a non-metal or metalloid to those atoms.", "The remaining notes are on the crystal's structure and ground state.", "In a crystal of molecules, the gap in r²SCAN+rVV10 was typically 35 to 45% narrower than by G₀W₀ in our tests."], "values": {"mean_charges_e": {"C": 0.33, "H": 0.31, "O": -1.25, "N": -0.82}, "charges_of_unlike_sites_e": {"C1": -0.03, "C2": 0.03, "C3": 0.53, "C4": 0.47, "C5": -0.01, "C6": 0.47, "C7": 0.03, "C8": -0.02, "C9": -0.02, "C10": -0.02, "C11": 1.66, "C12": 0.53, "C13": -0.01, "C14": 1.67, "C15": -0.02, "C16": -0.03, "H1": 0.08, "H2": 0.11, "H3": 0.08, "H4": 0.64, "H5": 0.64, "H6": 0.04, "H7": 0.55, "H8": 0.06, "H9": 0.56, "H10": 0.11, "H11": 0.07, "H12": 0.65, "H13": 0.05, "H14": 0.65, "N1": -0.75, "N2": -0.88, "N3": -0.76, "N4": -0.88}, "mean_basin_volumes_Å3": {"C": 9.6, "H": 4.6, "O": 17.0, "N": 13.3}}, "structure": {"cell": {"a": 4.879, "b": 10.746, "c": 14.354, "alpha": 82.58, "beta": 83.68, "gamma": 79.22}, "sites": [["C", "2i", 0.0238, 0.3225, 0.4546], ["C", "2i", 0.0201, 0.2602, 0.968], ["C", "2i", 0.0615, 0.0868, 0.7089], ["C", "2i", 0.0556, 0.3694, 0.9053], ["C", "2i", 0.0854, 0.1793, 0.6296], ["C", "2i", 0.0881, 0.8497, 0.4345], ["C", "2i", 0.1202, 0.7786, 0.5234], ["C", "2i", 0.1948, 0.3526, 0.518], ["C", "2i", 0.2281, 0.2821, 0.6049], ["C", "2i", 0.2216, 0.1517, 0.9586], ["C", "2i", 0.2257, 0.7345, 0.9627], ["C", "2i", 0.2475, 0.4931, 0.7882], ["C", "2i", 0.29, 0.3693, 0.8378], ["C", "2i", 0.3025, 0.8135, 0.587], ["C", "2i", 0.4536, 0.1507, 0.8913], ["C", "2i", 0.4917, 0.2589, 0.8315], ["H", "2i", -0.0041, 0.6213, 0.6134], ["H", "2i", 0.1602, 0.0732, 0.7741], ["H", "2i", 0.1954, 0.0653, 1.0039], ["H", "2i", 0.1886, 0.2787, 0.2079], ["H", "2i", 0.2306, 0.1293, 0.2479], ["H", "2i", 0.3038, 0.4323, 0.4975], ["H", "2i", 0.2879, 0.4778, 0.0724], ["H", "2i", 0.3631, 0.3054, 0.6526], ["H", "2i", 0.3385, 0.9967, 0.4163], ["H", "2i", 0.3763, 0.5345, 0.731], ["H", "2i", 0.3269, 0.7425, 0.2196], ["H", "2i", 0.4129, 0.8246, 0.8604], ["H", "2i", 0.3959, 0.9366, 0.1146], ["H", "2i", 0.4615, 0.7689, 0.7052], ["O", "2i", 0.2386, 0.8402, 0.9047], ["O", "2i", 0.3262, 0.7399, 0.668], ["O", "2i", 0.3295, 0.2011, 0.2226], ["O", "2i", 0.4039, 0.6381, 0.9599], ["O", "2i", 0.4229, 0.9045, 0.5648], ["N", "2i", 0.0116, 0.5615, 0.8215], ["N", "2i", 0.1028, 0.5135, 0.1074], ["N", "2i", 0.1112, 0.9888, 0.3052], ["N", "2i", 0.2006, 0.9503, 0.392]], "relaxed_in": "r²SCAN+rVV10", "starting_structure": "a measured one from the Crystallography Open Database"}, "ground_state": {"method": "r²SCAN+rVV10", "program": "our DFT code", "energy_above_hull_meV_per_atom": 207, "magnetic_order": "none"}, "notes_on_the_results": {"notes": ["The basins leave out 3% of the cell, where the density is under 0.001 electrons per bohr³.", "The remaining notes are on the crystal's structure and ground state.", "Its volume ends 5% smaller than in the measured structure from which it began. The calculation leaves out thermal and zero-point expansion."]}, "run_times": {"this_property": ["Our DFT code, r²SCAN+rVV10 single point with Bader charges (78 atoms, 64 k-points): 61 s on 16 vCPUs (Intel Xeon)."]}}